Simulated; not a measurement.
{"formula": "Zr8Co2RhCu", "space_group": "C222", "property": "electric field gradients and quadrupole couplings", "method": {"name": "r²SCAN", "program": "dft", "known_error": "In our tests on 74 crystals, none a known magnet or with a U, 83 quadrupole couplings lay typically 10% from the measured ones, but small ones can be far off, and in four salts with nearly degenerate d orbitals Fe's Mössbauer splittings were mostly 1.6 to 3 times too large."}, "notes": ["The gradients are for atoms at rest. Vzz is the tensor's principal value of largest size. A coupling is the size of eQVzz/h, for the isotope's tabulated quadrupole moment Q (Stone, IAEA, INDC(NDS)-0833, 2021). A site's number counts its element's sites in the structure's order.", "The gradients are those of the magnetic state, whose order, uneven filling of the orbitals or slight distortion can give a site a gradient or an asymmetry that the structure's symmetry forbids. Where it makes a site's atoms differ, the largest is given. An NQR line leaves out the hyperfine field of that order, which would split it.", "The remaining notes are on the crystal's structure and ground state.", "r²SCAN puts the magnetic metals Cr, Fe and Co too low in energy beside many of their compounds, so one that has been made can seem unstable, most of all where that element is among its competing phases.", "r²SCAN can give a metal moments that are too large, or that the real one lacks, and can choose the wrong order."], "caution": "Some of these results are doubtful; see the notes after them.", "values": {"sites": {"Zr1": {"Vzz_1e21_V_per_m2": 8.85, "asymmetry": 0.91, "isotope": "91Zr", "quadrupole_coupling_size_MHz": 37.7, "highest_NQR_line_MHz": 10.1}, "Zr2": {"Vzz_1e21_V_per_m2": 7.07, "asymmetry": 0.96, "isotope": "91Zr", "quadrupole_coupling_size_MHz": 30.1, "highest_NQR_line_MHz": 8.0}, "Zr3": {"Vzz_1e21_V_per_m2": 7.44, "asymmetry": 0.97, "isotope": "91Zr", "quadrupole_coupling_size_MHz": 31.7, "highest_NQR_line_MHz": 8.42}, "Co1": {"Vzz_1e21_V_per_m2": -4.33, "asymmetry": 0.11, "isotope": "59Co", "quadrupole_coupling_size_MHz": 43.9, "highest_NQR_line_MHz": 9.41}, "Co2": {"Vzz_1e21_V_per_m2": -0.45, "asymmetry": 0.46, "isotope": "59Co", "quadrupole_coupling_size_MHz": 4.62, "highest_NQR_line_MHz": 0.968}, "Rh": {"Vzz_1e21_V_per_m2": -10.5, "asymmetry": 0.26}, "Cu": {"Vzz_1e21_V_per_m2": -0.41, "asymmetry": 0.02, "Vzz_axis": "along a (towards a neighbouring Co)", "isotope": "63Cu", "quadrupole_coupling_size_MHz": 2.16, "highest_NQR_line_MHz": 1.08}}}, "structure": {"cell": {"a": 5.478, "b": 9.153, "c": 9.084}, "sites": [["Zr", "4k", 0.25, 0.25, 0.0844], ["Zr", "4k", 0.25, 0.25, 0.4193], ["Zr", "8l", 0.2426, 0.0831, 0.7518], ["Co", "2a", 0, 0, 0], ["Co", "2d", 0, 0, 0.5], ["Rh", "2b", 0, 0.5, 0], ["Cu", "2c", 0.5, 0, 0.5]], "relaxed_in": "r²SCAN", "starting_structure": "a calculated one, made by putting other elements into a structure from the Materials Project or the Crystallography Open Database and relaxing it with the learned potential PET-OMat"}, "ground_state": {"method": "r²SCAN", "program": "dft", "energy_above_hull_meV_per_atom": 47, "magnetic_order": "antiferromagnetic", "kind_of_order_is_decided_in_this_method": false}, "notes_on_the_results": {"notes": ["By Löwdin's projections, Cu's d orbitals hold 9.62 electrons, and dxy + dx²−y² − (dxz + dyz)/2 − dz² is +0.02, with z along the axis of Vzz. These counts move charge from anions to cations, so they compare only between sites with like neighbours, and to about 0.03 electron. A positive imbalance makes Vzz more positive, but uneven p orbitals, which aren't counted, often outweigh it.", "At Zr1, Zr2, Zr3, Co1, Co2 and Rh, a coarser mesh of k-points may change the gradient by up to a quarter, or by 0.04 × 10²¹ V/m² where it is small.", "Where the asymmetry is near 1, Vzz's sign and axis say little.", "The remaining notes are on the crystal's structure and ground state.", "The magnetic order is undecided, since the lowest states are too close to rank with confidence."]}, "run_times": {"this_property": ["r²SCAN single point with electric field gradients, 2 runs (24 atoms, spin-polarised): 2.4 min (192 k-points) and 4.7 min (400 k-points) on 16 vCPUs (AMD EPYC).", "r²SCAN single point (24 atoms, 192 k-points, spin-polarised): 2.8 min on 16 vCPUs (AMD EPYC).", "Together these used 2.6 vCPU-hours."]}}